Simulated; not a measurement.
{"formula": "Ti6Ni16Ge7", "space_group": "Fm-3m", "property": "Bader charges", "method": {"name": "r²SCAN, with Bader's analysis of the density", "program": "our DFT code", "known_error": "In our tests on over 100 crystals, our DFT code's and VASP's mean charges of an element differed by 0.01 e in the median, and by about 0.3 e at most, in perchlorates, where our DFT code's match a calculation with all the electrons."}, "notes": ["Sites are numbered by element in the order of the structure's list, and are given only where an element's atoms differ by 0.05 e or more.", "A Bader charge is not an oxidation state: in a salt it's usually smaller, and in an alloy it also counts how the atoms share the space.", "Our own script averages the atoms' charges, and gives any maximum of the density on a bond between two like atoms of a non-metal or metalloid to those atoms.", "Electrons between the atoms, as in an electride, count as an atom's unless the density has a maximum there."], "values": {"mean_charges_e": {"Ti": 1.39, "Ni": -0.47, "Ge": -0.13}, "charges_of_unlike_sites_e": {"Ni1": -0.31, "Ni2": -0.62, "Ge1": 0.04, "Ge2": -0.15}, "mean_basin_volumes_Å3": {"Ti": 11.1, "Ni": 12.5, "Ge": 13.3}}, "structure": {"cell": {"a": 11.29}, "sites": [["Ti", "24e", 0.2987, 0, 0], ["Ni", "32f", 0.1182, 0.1182, 0.1182], ["Ni", "32f", 0.3344, 0.3344, 0.3344], ["Ge", "4a", 0, 0, 0], ["Ge", "24d", 0, 0.25, 0.25]], "relaxed_in": "r²SCAN", "starting_structure": "a calculated one from the Materials Project"}, "ground_state": {"method": "r²SCAN", "program": "our DFT code", "energy_above_hull_meV_per_atom": 30, "magnetic_order": "none"}, "run_times": {"this_property": ["Our DFT code, r²SCAN single point with Bader charges (29 atoms, 7×7×7 k-mesh): 35 s on 16 vCPUs (AMD EPYC)."]}}